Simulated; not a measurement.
{"material": "Nb₃Sb on 4H-SiC(000-1)", "family": "contacts to silicon carbide", "design": {"semiconductor": "4H-SiC", "face": "(000-1)", "contact": "Nb3Sb"}, "name": "Nb₃Sb on 4H-SiC(000-1)", "semiconductor": "4H-SiC", "semiconductor_face": "(000-1)", "contact": "Nb3Sb", "contact_structure": "relaxed from COD 1538942", "contact_space_group": "Pm-3n", "spin": "none, so any magnetic order is left out", "terminating_element": null, "segregated_element": null, "method": "Periodic cells of alternating semiconductor and contact, each with two interfaces and its own orientation of the contact, which takes the strain. The learned potential PET-MAD chose each cell's endings and arrangement. Our DFT code then relaxed all but the semiconductor's middle in r²SCAN (PAW, 480 eV). A barrier joins r²SCAN's Fermi level to the bulk's HSE06 band edges through the electrostatic potential in that middle, with spin–orbit coupling in the valence edge. It is the named face's, and the interface energy is the mean of that face's and the opposite one's. The interface energy is against the bulk semiconductor and the strained contact, whose strain energy is the learned potential's, at the chemical potentials given, which are in the middle of any range that is left free, and against the pure element for any added atoms. That with no reservoir has each cell at the potentials that favour it least, of those that the two crystals allow. A relaxation has settled once its forces are under 0.12 eV/Å and the next step promises under 0.03 eV, or once they are under 0.35 eV/Å and two steps have gained under 0.03 eV.", "check_against_measurements": {"summary": "This method failed its comparison with measurements on such contacts. Against 8 published barriers of cleanly laid or reacted contacts on bare 6H-SiC, it was 0.39 eV off (root mean square), and 0.18 eV too high on average. Seven more, on oxygen-covered 3C-SiC, were 0.71 eV too low. Over all 15, the difference between two contacts was 0.51 eV off, which is worse than the 0.41 eV of predicting none, and had the right sign in only 12 of 23 pairs that differ by 0.2 eV or more. Most compounds, and interface energies, are unchecked. The calculated gaps are 0.11 to 0.14 eV under the measured ones in Hara's thesis (Kyoto University). So these values are this method's, and aren't known to be a real contact's.", "properties": {}}, "notes": ["with one cell, the barrier is that of the arrangement found, and another search could give a different one", "on this polar face the barrier is rough, as the potential's slope in the semiconductor's middle is followed in a straight line to the face", "every interface is clean and at 0 K; the search lets the outer 3 to 4 Å of each crystal mix, which for a reactive metal can take up most or all of the contact, as that may be only 11 Å thick", "the search is short and can miss the lowest arrangement, and the barriers have no image lowering or band bending", "the k-mesh is shifted to leave out the zone's centre, so states at a band's very edge aren't sampled; a negative barrier means that the Fermi level lies in the band, and its size is rough", "VASP supplied the band edges' small steps from the k-mesh to the true extrema, and the spin–orbit shift", "the search could add or remove outer atoms, so the element that meets the contact needn't be the one that usually ends this face"], "electron_barrier_eV": 1.72, "hole_barrier_eV": 1.41, "hse06_band_gap_eV": 3.14, "interface_energy_J_per_m2": 1.58, "interface_energy_with_no_reservoir_J_per_m2": 2.09, "values_are": "means over the cells", "cells_without_a_result": 0, "barrier_standard_error_eV": 0.27, "barrier_standard_error_is": "from the 0.27 eV by which such a contact's cells usually scatter", "chemical_potentials_against_the_elements_eV": {"Si": -0.36, "C": -0.36, "Nb": -0.24, "Sb": -0.73}, "cells": [{"contact_face": "(210)", "contact_strains_percent": [4.2, 0.9], "area_angstrom2": 65.5, "formula": "C64Nb37Sb11Si73", "electron_barrier_eV": 1.72, "hole_barrier_eV": 1.41, "interface_energy_J_per_m2": 1.58, "rough_electron_barrier_at_the_opposite_face_eV": 1.25, "k_mesh": [6, 2, 1], "largest_force_eV_per_angstrom": 0.213, "relaxation_settled": true, "thickest_mixed_layer_angstrom": 1.2, "contact_atoms": 48, "contact_atoms_over_3.6_angstrom_from_the_semiconductors": 30, "structure_from_the_learned_potential": {"lattice_angstrom": [[4.614, 2.664, 0.0], [-6.152, 10.655, 0.0], [-4.729, 3.0, 36.437]], "species": ["Nb", "Nb", "Nb", "Sb", "Nb", "Nb", "Sb", "Nb", "Sb", "Nb", "Nb", "Nb", "Nb", "Si", "Nb", "Si", "Si", "Si", "Si", "Si", "Si", "Si", "Si", "C", "C", "C", "C", "C", "C", "C", "C", "Si", "Si", "Si", "Si", "Si", "Si", "Si", "Si", "C", "C", "C", "C", "C", "C", "C", "C", "Si", "Si", "Si", "Si", "Si", "Si", "Si", "Si", "C", "C", "C", "C", "C", "C", "C", "C", "Si", "Si", "Si", "Si", "Si", "Si", "Si", "Si", "C", "C", "C", "C", "C", "C", "C", "C", "Si", "Si", "Si", "Si", "Si", "Si", "Si", "Si", "C", "C", "C", "C", "C", "C", "C", "C", "Si", "Si", "Si", "Si", "Si", "Si", "Si", "Si", "C", "C", "C", "C", "C", "C", "C", "C", "Si", "Si", "Si", "Si", "Si", "Si", "Si", "Si", "C", "C", "C", "C", "C", "C", "C", "C", "Si", "Si", "Si", "Si", "Si", "Si", "Si", "Si", "C", "C", "C", "C", "C", "C", "C", "C", "Si", "Si", "Si", "Si", "Si", "Si", "Si", "Nb", "Si", "Nb", "Nb", "Nb", "Nb", "Nb", "Sb", "Nb", "Sb", "Nb", "Nb", "Sb", "Nb", "Nb", "Nb", "Nb", "Sb", "Nb", "Nb", "Nb", "Sb", "Nb", "Nb", "Nb", "Sb", "Nb", "Nb", "Nb", "Sb", "Nb", "Nb", "Nb", "Sb", "Nb"], "cartesian_positions_angstrom": [[-3.364, 6.95, -15.162], [-1.045, 8.312, -15.156], [-3.789, 10.436, -15.142], [0.924, 2.387, -15.222], [-0.69, 5.044, -15.052], [3.861, 2.617, -14.766], [1.306, 6.886, -13.946], [-1.181, 11.155, -13.318], [-2.916, 8.798, -13.027], [-0.909, 2.732, -13.005], [1.419, 4.121, -12.86], [-4.45, 11.61, -12.546], [-1.461, 6.223, -12.511], [3.703, 2.79, -12.353], [0.046, 8.916, -12.304], [0.052, 5.258, -10.462], [-3.039, 10.681, -10.437], [-3.046, 5.289, -10.423], [-4.652, 8.05, -10.417], [1.53, 2.733, -10.41], [3.028, 5.287, -10.419], [-1.546, 7.973, -10.395], [4.58, 2.681, -10.236], [1.549, 0.914, -9.833], [-1.508, 6.187, -9.829], [0.009, 8.895, -9.817], [-3.079, 8.899, -9.803], [-0.033, 3.527, -9.748], [1.524, 6.207, -9.759], [-1.545, 11.555, -9.704], [3.047, 3.562, -9.643], [-1.524, 6.204, -7.91], [0.006, 8.884, -7.909], [-3.073, 8.889, -7.895], [1.533, 6.213, -7.88], [-4.602, 11.56, -7.884], [-0.01, 3.548, -7.867], [-1.539, 11.544, -7.833], [3.062, 3.563, -7.804], [-3.068, 7.104, -7.295], [-0.006, 7.111, -7.277], [-4.606, 9.779, -7.262], [-1.545, 4.443, -7.258], [-1.531, 9.76, -7.261], [0.01, 1.777, -7.237], [-3.079, 12.428, -7.226], [1.518, 4.45, -7.225], [-3.079, 12.429, -5.337], [0.006, 1.779, -5.344], [-1.533, 9.763, -5.357], [-4.608, 9.772, -5.355], [-0.003, 7.108, -5.366], [-3.072, 7.103, -5.373], [1.529, 4.447, -5.342], [-1.541, 4.444, -5.358], [-1.534, 11.542, -4.726], [1.538, 0.886, -4.712], [0.005, 8.881, -4.73], [-3.073, 8.877, -4.731], [1.534, 6.224, -4.722], [-1.539, 6.22, -4.729], [3.074, 3.555, -4.719], [-0.006, 3.554, -4.716], [-1.538, 11.543, -2.832], [1.538, 0.888, -2.832], [0.0, 8.879, -2.832], [-3.076, 8.879, -2.832], [1.538, 6.215, -2.832], [-1.538, 6.215, -2.832], [3.076, 3.552, -2.832], [0.0, 3.552, -2.832], [0.0, 10.655, -2.209], [-3.076, 10.655, -2.209], [-3.076, 5.327, -2.209], [-1.538, 7.991, -2.209], [-1.538, 2.664, -2.209], [0.0, 5.327, -2.209], [0.0, 0.0, -2.209], [1.538, 2.664, -2.209], [0.0, 10.655, -0.315], [-3.076, 10.655, -0.315], [-3.076, 5.327, -0.315], [-1.538, 7.991, -0.315], [-1.538, 2.664, -0.315], [0.0, 5.327, -0.315], [0.0, 0.0, -0.315], [1.538, 2.664, -0.315], [-1.538, 11.543, 0.315], [1.538, 0.888, 0.315], [0.0, 8.879, 0.315], [-3.076, 8.879, 0.315], [1.538, 6.215, 0.315], [-1.538, 6.215, 0.315], [3.076, 3.552, 0.315], [0.0, 3.552, 0.315], [-1.538, 11.543, 2.203], [1.538, 0.888, 2.203], [0.0, 8.879, 2.203], [-3.076, 8.879, 2.203], [1.538, 6.215, 2.203], [-1.538, 6.215, 2.203], [3.076, 3.552, 2.203], [0.0, 3.552, 2.203], [-3.076, 12.431, 2.826], [0.0, 1.776, 2.826], [-1.538, 9.767, 2.826], [-4.614, 9.767, 2.826], [0.0, 7.103, 2.826], [-3.076, 7.103, 2.826], [1.538, 4.44, 2.826], [-1.538, 4.44, 2.826], [-3.059, 12.434, 4.71], [0.014, 1.78, 4.701], [-1.546, 9.765, 4.741], [-4.605, 9.765, 4.726], [-0.014, 7.1, 4.731], [-3.089, 7.104, 4.745], [1.541, 4.444, 4.711], [-1.542, 4.434, 4.713], [-1.523, 11.54, 5.361], [1.556, 0.89, 5.319], [-0.016, 8.874, 5.392], [-3.083, 8.877, 5.418], [1.531, 6.223, 5.352], [-1.558, 6.199, 5.366], [3.091, 3.562, 5.307], [-0.0, 3.554, 5.332], [3.123, 3.558, 7.178], [1.552, 0.9, 7.2], [0.012, 3.545, 7.215], [1.526, 6.21, 7.24], [-1.568, 6.169, 7.256], [-1.513, 11.582, 7.258], [-0.038, 8.85, 7.291], [-3.082, 8.883, 7.351], [1.57, 2.688, 7.744], [0.038, 0.033, 7.815], [0.012, 5.3, 7.831], [-1.543, 2.669, 7.814], [-3.046, 10.708, 7.884], [-1.574, 7.925, 7.91], [1.484, 7.966, 7.943], [-0.023, 10.63, 7.968], [1.807, 2.694, 9.605], [-3.064, 11.362, 9.685], [-1.448, 7.395, 9.74], [3.072, 5.11, 9.696], [0.012, 5.436, 9.719], [1.179, 7.957, 9.869], [-0.114, 10.502, 9.878], [0.153, 0.3, 10.022], [-3.528, 9.711, 11.248], [0.156, 3.442, 11.431], [1.773, 6.274, 11.751], [-3.161, 7.132, 11.853], [-1.403, 11.49, 11.866], [-0.91, 8.591, 11.904], [3.199, 3.608, 12.258], [1.521, 1.222, 12.566], [-0.884, 5.628, 13.073], [-3.368, 9.843, 13.8], [1.116, 7.468, 14.201], [-0.376, 10.093, 14.33], [-0.845, 2.805, 14.341], [1.405, 4.138, 14.34], [-1.946, 12.668, 14.374], [-2.068, 7.712, 14.834], [1.522, 1.328, 15.49], [-0.913, 5.595, 16.012], [3.514, 3.209, 16.632], [-4.522, 9.183, 16.647], [2.001, 5.868, 16.624], [-2.23, 10.515, 16.636], [0.502, 8.484, 16.597], [0.308, 3.467, 17.19], [-2.138, 7.728, 17.774], [1.524, 1.344, 18.413], [-0.186, 9.656, 18.951], [-2.054, 4.938, 18.922], [-1.697, 12.255, 18.962], [0.233, 6.264, 18.928], [2.922, 4.256, 18.988], [-3.389, 9.868, 19.54], [0.319, 3.439, 20.138], [-2.156, 7.805, 20.72]]}, "structure_relaxed_in_r2scan": {"lattice_angstrom": [[4.614, 2.664, 0.0], [-6.152, 10.655, 0.0], [-4.918, 3.087, 36.418]], "species": ["Nb", "Nb", "Nb", "Sb", "Nb", "Nb", "Sb", "Nb", "Sb", "Nb", "Nb", "Nb", "Nb", "Si", "Nb", "Si", "Si", "Si", "Si", "Si", "Si", "Si", "Si", "C", "C", "C", "C", "C", "C", "C", "C", "Si", "Si", "Si", "Si", "Si", "Si", "Si", "Si", "C", "C", "C", "C", "C", "C", "C", "C", "Si", "Si", "Si", "Si", "Si", "Si", "Si", "Si", "C", "C", "C", "C", "C", "C", "C", "C", "Si", "Si", "Si", "Si", "Si", "Si", "Si", "Si", "C", "C", "C", "C", "C", "C", "C", "C", "Si", "Si", "Si", "Si", "Si", "Si", "Si", "Si", "C", "C", "C", "C", "C", "C", "C", "C", "Si", "Si", "Si", "Si", "Si", "Si", "Si", "Si", "C", "C", "C", "C", "C", "C", "C", "C", "Si", "Si", "Si", "Si", "Si", "Si", "Si", "Si", "C", "C", "C", "C", "C", "C", "C", "C", "Si", "Si", "Si", "Si", "Si", "Si", "Si", "Si", "C", "C", "C", "C", "C", "C", "C", "C", "Si", "Si", "Si", "Si", "Si", "Si", "Si", "Nb", "Si", "Nb", "Nb", "Nb", "Nb", "Nb", "Sb", "Nb", "Sb", "Nb", "Nb", "Sb", "Nb", "Nb", "Nb", "Nb", "Sb", "Nb", "Nb", "Nb", "Sb", "Nb", "Nb", "Nb", "Sb", "Nb", "Nb", "Nb", "Sb", "Nb", "Nb", "Nb", "Sb", "Nb"], "cartesian_positions_angstrom": [[-3.328, 6.973, -15.179], [-1.022, 8.307, -15.156], [-3.732, 10.412, -15.143], [0.977, 2.352, -15.217], [-0.629, 4.992, -15.034], [3.917, 2.602, -14.787], [1.332, 6.891, -13.978], [-1.092, 11.117, -13.413], [-2.859, 8.79, -13.027], [-0.902, 2.716, -13.051], [1.435, 4.109, -12.892], [-4.426, 11.581, -12.53], [-1.475, 6.206, -12.522], [3.732, 2.696, -12.381], [0.075, 8.927, -12.303], [0.068, 5.255, -10.487], [-3.053, 10.672, -10.437], [-3.036, 5.264, -10.424], [-4.645, 8.062, -10.414], [1.524, 2.733, -10.413], [3.053, 5.302, -10.438], [-1.545, 7.968, -10.394], [4.561, 2.676, -10.251], [1.534, 0.912, -9.819], [-1.505, 6.183, -9.835], [0.017, 8.892, -9.838], [-3.069, 8.891, -9.782], [-0.021, 3.535, -9.722], [1.534, 6.196, -9.754], [-1.55, 11.551, -9.711], [3.044, 3.572, -9.651], [-1.523, 6.197, -7.906], [0.006, 8.88, -7.911], [-3.07, 8.884, -7.888], [1.536, 6.208, -7.881], [-4.608, 11.557, -7.875], [-0.006, 3.548, -7.856], [-1.54, 11.54, -7.841], [3.059, 3.562, -7.813], [-3.067, 7.097, -7.292], [-0.005, 7.109, -7.278], [-4.607, 9.774, -7.258], [-1.545, 4.44, -7.249], [-1.527, 9.759, -7.258], [0.006, 1.773, -7.229], [-3.08, 12.426, -7.226], [1.522, 4.448, -7.215], [-3.078, 12.426, -5.339], [0.004, 1.774, -5.34], [-1.531, 9.761, -5.358], [-4.608, 9.77, -5.354], [-0.002, 7.105, -5.367], [-3.074, 7.098, -5.372], [1.53, 4.445, -5.337], [-1.539, 4.442, -5.353], [-1.533, 11.539, -4.726], [1.539, 0.885, -4.713], [0.004, 8.878, -4.731], [-3.072, 8.874, -4.733], [1.535, 6.223, -4.722], [-1.539, 6.22, -4.73], [3.073, 3.551, -4.718], [-0.004, 3.551, -4.716], [-1.538, 11.543, -2.832], [1.538, 0.888, -2.832], [0.0, 8.879, -2.832], [-3.076, 8.879, -2.832], [1.538, 6.215, -2.832], [-1.538, 6.215, -2.832], [3.076, 3.552, -2.832], [0.0, 3.552, -2.832], [0.0, 10.655, -2.209], [-3.076, 10.655, -2.209], [-3.076, 5.327, -2.209], [-1.538, 7.991, -2.209], [-1.538, 2.664, -2.209], [0.0, 5.327, -2.209], [0.0, 0.0, -2.209], [1.538, 2.664, -2.209], [0.0, 10.655, -0.315], [-3.076, 10.655, -0.315], [-3.076, 5.327, -0.315], [-1.538, 7.991, -0.315], [-1.538, 2.664, -0.315], [0.0, 5.327, -0.315], [0.0, 0.0, -0.315], [1.538, 2.664, -0.315], [-1.538, 11.543, 0.315], [1.538, 0.888, 0.315], [0.0, 8.879, 0.315], [-3.076, 8.879, 0.315], [1.538, 6.215, 0.315], [-1.538, 6.215, 0.315], [3.076, 3.552, 0.315], [0.0, 3.552, 0.315], [-1.538, 11.543, 2.203], [1.538, 0.888, 2.203], [0.0, 8.879, 2.203], [-3.076, 8.879, 2.203], [1.538, 6.215, 2.203], [-1.538, 6.215, 2.203], [3.076, 3.552, 2.203], [0.0, 3.552, 2.203], [-3.076, 12.431, 2.826], [0.0, 1.776, 2.826], [-1.538, 9.767, 2.826], [-4.614, 9.767, 2.826], [0.0, 7.103, 2.826], [-3.076, 7.103, 2.826], [1.538, 4.44, 2.826], [-1.538, 4.44, 2.826], [-3.066, 12.434, 4.714], [0.01, 1.774, 4.704], [-1.545, 9.764, 4.748], [-4.609, 9.761, 4.73], [-0.004, 7.104, 4.726], [-3.091, 7.107, 4.747], [1.535, 4.44, 4.713], [-1.541, 4.44, 4.709], [-1.531, 11.54, 5.359], [1.552, 0.886, 5.318], [-0.014, 8.872, 5.397], [-3.082, 8.878, 5.422], [1.535, 6.222, 5.338], [-1.547, 6.212, 5.342], [3.084, 3.561, 5.314], [-0.009, 3.551, 5.324], [3.103, 3.55, 7.193], [1.529, 0.894, 7.198], [0.002, 3.552, 7.205], [1.528, 6.215, 7.222], [-1.541, 6.191, 7.219], [-1.527, 11.576, 7.258], [-0.015, 8.853, 7.312], [-3.084, 8.877, 7.362], [1.541, 2.683, 7.745], [0.022, 0.025, 7.834], [0.012, 5.311, 7.828], [-1.555, 2.676, 7.796], [-3.065, 10.701, 7.876], [-1.554, 7.929, 7.935], [1.538, 7.978, 7.896], [-0.034, 10.633, 7.976], [1.731, 2.683, 9.612], [-3.143, 11.331, 9.67], [-1.504, 7.365, 9.771], [3.015, 5.158, 9.66], [-0.003, 5.369, 9.721], [1.727, 8.052, 9.805], [-0.184, 10.528, 9.875], [0.029, 0.274, 10.056], [-3.641, 9.717, 11.279], [0.042, 3.368, 11.452], [1.641, 6.282, 11.68], [-3.31, 7.139, 11.867], [-1.542, 11.508, 11.825], [-1.016, 8.522, 11.938], [3.02, 3.641, 12.25], [1.379, 1.212, 12.593], [-1.023, 5.629, 13.05], [-3.493, 9.89, 13.821], [0.973, 7.495, 14.211], [-0.5, 10.128, 14.323], [-0.98, 2.83, 14.355], [1.27, 4.167, 14.364], [-2.046, 12.7, 14.348], [-2.186, 7.741, 14.835], [1.404, 1.364, 15.504], [-1.052, 5.636, 16.003], [3.378, 3.271, 16.616], [-4.644, 9.215, 16.641], [1.859, 5.915, 16.619], [-2.344, 10.541, 16.646], [0.37, 8.52, 16.598], [0.182, 3.498, 17.16], [-2.272, 7.769, 17.766], [1.393, 1.394, 18.424], [-0.326, 9.712, 18.944], [-2.206, 4.986, 18.9], [-1.827, 12.307, 18.95], [0.098, 6.325, 18.911], [2.797, 4.297, 18.964], [-3.516, 9.913, 19.51], [0.172, 3.515, 20.072], [-2.29, 7.855, 20.701]]}}], "notes_on_the_results": {"notes": ["the search could add or remove atoms at the chemical potentials given, as if from a reservoir, and the interface energy includes what that gained; had the two crystals been their only source, with pure elements left over, the same cells would give 2.09 J/m², or less if those elements reacted in turn"]}, "run_times": ["structure search with the learned potential PET-MAD (185 atoms): 642 s on 16 vCPUs (AMD EPYC).", "r²SCAN relaxation in our DFT code (185 atoms): 985 s on 16 vCPUs (AMD EPYC).", "r²SCAN single point in our DFT code (185 atoms): 448 s on 16 vCPUs (AMD EPYC)."]}